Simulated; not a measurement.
{"formula": "Ag", "space_group": "Fm-3m", "property": "plasma frequency and Fermi velocity", "method": {"name": "r²SCAN", "program": "The DFT code and BoltzTraP2 26.3.1", "known_error": "In our tests on 28 metals, its plasma frequencies missed the measured ones by 13% in the median and were mostly too high, most of all in the magnets Fe and FeSn, at 1.7 and 2.6 times the measured."}, "notes": ["BoltzTraP2 interpolated the bands from 936 irreducible k-points. The sums over the Fermi surface are at 300 K, without spin–orbit coupling. The plasma frequency is Drude's, unscreened. All electrons are taken to have one mean free path λ, which isn't calculated. Correlations that make electrons heavier are left out."], "structure": {"cell": {"a": 4.105}, "sites": [["Ag", "4a", 0, 0, 0]], "relaxed_in": "r²SCAN", "starting_structure": "a calculated one from the Open Quantum Materials Database"}, "values": {"plasma_frequency_eV": 9.32, "rms_fermi_velocity_1e5_m_per_s": 14.9, "resistivity_times_mean_free_path_1e-16_ohm_m2": 8.54}, "measured": ["The measured plasma energy is 9.01 eV, from infrared optical properties (assessed by Ordal et al., Applied Optics, 1985).", "Measured: plasma energy 9 eV (approximate, Drude plasma energy).", "Measured: plasma energy 9.1 eV (Drude, interband term separate)."], "ground_state": {"method": "r²SCAN", "program": "dft", "energy_above_hull_meV_per_atom": 0, "magnetic_order": "none"}, "notes_on_the_results": {"notes": ["On their own k-mesh, these sums have 0.26 states per eV and atom at the Fermi level.", "The remaining notes are on the crystal's structure and ground state.", "The crystal's relaxation began in space group I4/mmm with 1 atom in the primitive cell, and ended within 0.03 Å of the higher symmetry of space group Fm-3m."]}, "run_times": {"this_property": ["r²SCAN single point with band energies, 3 runs (1 atom, 2,400 k-points): from 5 s (bands at 349 k-points) to 7 s (bands at 936 k-points) on 4 vCPUs (AMD EPYC), summing to 17 s.", "BoltzTraP2, band interpolation and Boltzmann transport, 2 runs (1 atom, 1 band): 3 s (349 irreducible k-points) and 8 s (936 irreducible k-points) on 4 vCPUs (AMD EPYC).", "Together these used 1.9 vCPU-minutes."]}}